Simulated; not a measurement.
{"formula": "HfNbC2", "space_group": "P4/mmm", "property": "Bader charges", "method": {"name": "r²SCAN, with Bader's analysis of the density", "program": "our DFT code", "known_error": "In our tests on over 100 crystals, our DFT code's and VASP's mean charges of an element differed by 0.01 e in the median, and by about 0.3 e at most, in perchlorates, where our DFT code's match a calculation with all the electrons."}, "notes": ["Sites are numbered by element in the order of the structure's list, and are given only where an element's atoms differ by 0.05 e or more.", "A Bader charge is not an oxidation state: in a salt it's usually smaller, and in an alloy it also counts how the atoms share the space.", "Our own script averages the atoms' charges, and gives any maximum of the density on a bond between two like atoms of a non-metal or metalloid to those atoms.", "Electrons between the atoms, as in an electride, count as an atom's unless the density has a maximum there.", "The values leave out spin–orbit coupling."], "structure": {"cell": {"a": 3.226, "c": 4.543}, "sites": [["Hf", "1a", 0, 0, 0], ["Nb", "1d", 0.5, 0.5, 0.5], ["C", "1b", 0, 0, 0.5], ["C", "1c", 0.5, 0.5, 0]], "relaxed_in": "r²SCAN", "starting_structure": "a calculated one from the Open Quantum Materials Database"}, "values": {"mean_charges_e": {"Hf": 2.04, "Nb": 1.86, "C": -1.95}, "charges_of_unlike_sites_e": {"C1": -1.91, "C2": -1.99}, "mean_basin_volumes_Å3": {"Hf": 10.7, "Nb": 11.2, "C": 12.7}}, "ground_state": {"method": "r²SCAN", "program": "our DFT code", "energy_above_hull_meV_per_atom": 16, "magnetic_order": "none"}, "notes_on_the_results": {"notes": ["The remaining notes are on the crystal's structure and ground state.", "The crystal lies 16 meV per atom above another structure of this formula, one from the Materials Project in space group R-3m."]}, "run_times": {"this_property": ["Our DFT code, r²SCAN single point with Bader charges (4 atoms, 4,500 k-points): 16 s on 4 vCPUs (AMD EPYC)."]}}